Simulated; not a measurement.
{"property": "capture of carriers at a defect's level", "host": "zinc-blende GaAs", "formula": "GaAs", "space_group": "F-43m", "defect": "Ga on a site of As next to Se on a site of As", "symbol": "Ga_As–Se_As", "level": "(+1/0)", "series": ["Capture at the levels of Ga_As–Se_As in zinc-blende GaAs", "Capture at the (+1/0) level of Ga_As in zinc-blende GaAs, alone and with a neighbouring defect", "Capture at the (+1/0) level of Se_As in zinc-blende GaAs, alone and with a neighbouring defect"], "method": "Every value is calculated by DFT, and not measured, in our plane-wave PAW DFT code. Each is under its method's name: the screened hybrid HSE06; DD-r²SCAN, which is r²SCAN with a share of 1/ε∞ = 0.086 of unscreened exact exchange; the middle-range hybrid HISS; or plain r²SCAN, whose gap is too narrow. The cell has 216 sites, on r²SCAN's lattice, with one mean-value k-point and smooth cutoffs centred on 300 eV (HSE06 and HISS) and 450 eV (DD-r²SCAN and r²SCAN). The defect's runs and the band edges take large frozen cores for As. Each charge's start came from a search of many sites, shapes and spins in r²SCAN and HSE06, on an earlier build. HSE06 relaxed those starts. To find two states that a downhill path joins, one charge's structure is then given the other charge and relaxed. Each method relaxed both states at those spins, and followed each along the line through the minima, with closed shells kept unpolarised. Lower electronic states were searched for at both minima's structures, and not at the other points. The points take a looser SCF tolerance than the default, which moved a test's energy by under 0.2 meV. Where the carrier leaves its orbital on the defect, the difference of the two curves is extended as a straight line. Levels have Kumagai and Oba's correction (Phys. Rev. B 89, 195205), and count from that method's own band edges. The ions beyond the cell are added, as a second vibration that a point charge displaces, to the relaxation energies, Huang–Rhys factors, light, barriers and cross-sections. Cross-sections follow Alkauskas, Yan and Van de Walle (Phys. Rev. B 90, 075202), on each method's anharmonic curves. All take HSE06's electron–phonon coupling with the bands within 26 meV of the edge, uncorrected for the cell's charge, and a point charge's Sommerfeld factor at HSE06's harmonic mean mass. That analysis is by our own code. There is no spin–orbit coupling, dispersion term, vibrational entropy or narrowing of the gap by vibrations.", "lab_check": {"result": "This kind missed most of the marks that were set before it was compared with measurements. Only its levels passed. The figures are HSE06's, mostly for Si, Ge and GaN, and no gate oxide or silicon nitride was checked.", "levels": "Passed in HSE06 and DD-r²SCAN, and missed in the other two. 55 of 57 were found, and missed by 0.13 eV on average (10% of the gap), and by up to 0.67. DD-r²SCAN's missed by 0.13, HISS's by 0.18 and r²SCAN's by 0.28. Differences within a host missed by 0.14 eV, which is 90% of their mean size, though those over 0.2 eV had the right sign in 93% of pairs. The only three in oxides (Ga₂O₃ and ZnO) were all about 0.4 eV too shallow (34 to 71% of their depth). HSE06's gaps of GaN and AlN are 8% too narrow, and the other hybrids' 5 to 16% too wide. Oxides' gaps may be further off.", "relaxation_energies": "Missed. 20 were too large by 0.17 eV on average (53% of the measured mean), as an offset and not a factor, and the other hybrids' were larger still. In GaN about 0.07 eV of that comes from how the measured ones are defined. Changes within a host were good to 28%, and those over 0.1 eV had the right sign in 96% of pairs. Ten phonon energies were 37% too low, largely as they leave out the ions beyond the cell.", "light": "Missed. All 16 energies were too low, by 0.45 eV on average (17%; DD-r²SCAN's missed by 12% and HISS's by 11%) and by up to 1.3 in ZnO, though changes over 0.2 eV within a host all had the right sign. Ten widths in GaN were within 11% on average, but their order was unreliable.", "cross_sections": "Missed badly. 30 of 44 got a value. The 16 that release under three times their relaxation energy were off by a median factor of 10, and by up to 10⁵. The other 14 were off by a median factor of about 6,000, and by up to 10¹⁰ or more, nearly all too low, as were all 7 at attractive centres.", "barriers": "Missed. The cross-sections' own had a value for only 11, which missed by 0.02 eV on average, or as much as their size. Of the 16 classical barriers on the curves, 8 were under 0.1 eV, and the rest were 0.12 to 2.3 eV. So a high barrier or a small cross-section here doesn't show that the real capture is slow."}, "known_error": "A random sample, of 69 levels of 25 defects, was repeated in HSE06 in a cell about twice as large, at one k-point. In gaps over 2 eV the levels moved by 0.3% of the gap on average, the relaxation energies by 1.5% of their mean and the barriers by 5% of theirs. In narrower gaps those were 1.3%, 7% and 27%, the last mostly in a few cases. Cross-sections typically moved under twofold, but at worst by over 10⁵ (in Ge). By the later, fuller set of those repeats, about one in nine distances between the minima, and one in seven Huang–Rhys factors, moved by 10% or more. Searching 26 crossings in all coordinates changed their barriers by about 20% of their mean, and lowered 5 by over 0.1 eV. In a small cell, VASP's HSE06 repeated 172 sums of the two relaxation energies to 0.3% of their mean in the wider gaps, and to 0.5% in the narrower. In one more it ended in another electronic state, and was 55% higher. A barrier that rests on an extended curve is rough. Searching 61 defects again, with three times the random moves, found a lower state at 7 of their 183 stable charges (4%).", "definitions": "Q is the mass-weighted distance along the straight line from the higher charge's minimum (x = 0) to the lower's (x = 1). A charge's relaxation energy is its energy at the other's structure above its own minimum. Its phonon energy is from the cell's curvature along Q about that minimum, and its Huang–Rhys factor counts the phonons in its relaxation. A barrier on the curves is the least classical energy at which the two states meet, with the carrier at its band's edge. Tunnelling or a crossing off the line can make a real activation energy far lower, and a repulsive centre's field adds to it. Marcus's is (released − λ)²/4λ, for the mean relaxation energy λ, where the two are within twofold. A capture is inverted if it releases more than the final charge's relaxation energy. Light's energies are vertical ones, between the level and that band's edge. They're given where they lie in the gap and both charges keep the carrier on the defect, and don't show that it glows. A width is at half height, for a Gaussian. It takes one vibration along the line for all those in the cell, and so is narrower than they would give wherever soft and stiff ones both take part. A cross-section is for direct capture by many phonons alone, into one final structure, and is the coefficient over √(3kT/m), with the density-of-states mass. It leaves out capture through excited or hydrogen-like states, other vibrations, Auger capture and light, so a real one can be far larger. The carrier is taken to be in its band, though many oxides trap holes by themselves. A host's atom between the sites, with an empty site beside it, has sometimes just swung aside by about 1 Å, with its bonds whole. A small v is a vacancy.", "notes_with_values_in_HSE06_unless_they_name_another_method": ["Some of these results are doubtful; see the notes after them."], "band_gap_eV": {"HSE06": 1.35, "DD-r²SCAN": 1.35, "HISS": 1.72, "r²SCAN": 0.96}, "level_above_valence_band_eV": {"HSE06": 0.26, "DD-r²SCAN": 0.26, "HISS": 0.36, "r²SCAN": 0.11}, "distance_between_the_minima_u½Å": {"HSE06": 2.41, "DD-r²SCAN": 2.24, "HISS": 2.43, "r²SCAN": 2.03}, "longest_move_of_an_atom_Å": {"HSE06": 0.13, "DD-r²SCAN": 0.12, "HISS": 0.13, "r²SCAN": 0.11}, "part_of_each_relaxation_energy_from_ions_beyond_the_cell_eV": 0.01, "states": [{"charge": 1, "net_spin_μB": 2, "structure_in_HSE06": "One Ga lies on a 4-fold site of As, with 4 Ga at 2.39 to 2.53 Å. One Se lies on a 4-fold site of As, with 4 Ga at 2.52 to 2.58 Å. Those two atoms are 4.03 Å apart.", "relaxation_energy_eV": {"HSE06": 0.18, "DD-r²SCAN": 0.15, "HISS": 0.22, "r²SCAN": 0.11}, "phonon_energy_meV": {"HSE06": 15, "DD-r²SCAN": 15, "HISS": 17, "r²SCAN": 14}, "Huang_Rhys_factor": {"HSE06": 11.0, "DD-r²SCAN": 9.3, "HISS": 13.0, "r²SCAN": 7.1}}, {"charge": 0, "net_spin_μB": 1, "structure_in_HSE06": "One Ga lies on a 4-fold site of As, with 4 Ga at 2.39 to 2.56 Å. One Se lies on a 4-fold site of As, with 4 Ga at 2.52 to 2.61 Å. Those two atoms are 4.01 Å apart.", "relaxation_energy_eV": {"HSE06": 0.23, "DD-r²SCAN": 0.21, "HISS": 0.28, "r²SCAN": 0.16}, "phonon_energy_meV": {"HSE06": 18, "DD-r²SCAN": 18, "HISS": 20, "r²SCAN": 17}, "Huang_Rhys_factor": {"HSE06": 12.0, "DD-r²SCAN": 11.0, "HISS": 14.0, "r²SCAN": 8.6}}], "electron_capture": {"reaction": "Ga_As–Se_As(+1) + e⁻ → Ga_As–Se_As(0)", "centre": "attractive", "energy_released_eV": {"HSE06": 1.09, "DD-r²SCAN": 1.09, "HISS": 1.36, "r²SCAN": 0.85}, "barrier_rests_on_an_extended_curve_in": "HSE06, DD-r²SCAN, HISS and r²SCAN", "barrier_on_the_curves_eV": {"HSE06": 0.63, "DD-r²SCAN": 0.72, "HISS": 0.76, "r²SCAN": 0.59}, "Marcus's_barrier_eV": {"HSE06": 0.97, "DD-r²SCAN": 1.15, "HISS": 1.21, "r²SCAN": 0.96}, "emitted_light_eV": {"HSE06": 0.86, "DD-r²SCAN": 0.88, "HISS": 1.08, "r²SCAN": 0.69}, "its_width_at_0_K_eV": {"HSE06": 0.16, "DD-r²SCAN": 0.15, "HISS": 0.18, "r²SCAN": 0.13}, "absorbed_light_that_frees_the_carrier_eV": {"HSE06": 1.26, "DD-r²SCAN": 1.24, "HISS": 1.58, "r²SCAN": 0.96}, "doubts_on_the_cross_section": "In HSE06 the capture releases over three times its relaxation energy, where one vibration gives far too little, and other routes usually take over. The coupling along the line is very weak, as it is where symmetry forbids it, so other vibrations, or a band just past the edge, may carry the capture. An attractive centre often captures much faster through its hydrogen-like states.", "direct_multiphonon_cross_section_at_300_K_cm²": {"HSE06": "under 1e-24", "DD-r²SCAN": "under 1e-24", "HISS": "under 1e-24", "r²SCAN": "under 1e-24"}, "in_HSE06": {"coupling_eV_per_u½Å": 0.0001, "coupling_taken_at": "Ga_As–Se_As(0)", "Sommerfeld_factor_at_300_K": 3.2}}, "hole_capture": {"reaction": "Ga_As–Se_As(0) + h⁺ → Ga_As–Se_As(+1)", "centre": "neutral", "energy_released_eV": {"HSE06": 0.26, "DD-r²SCAN": 0.26, "HISS": 0.36, "r²SCAN": 0.11}, "barrier_rests_on_an_extended_curve_in": "HSE06, DD-r²SCAN and HISS", "barrier_on_the_curves_eV": {"HSE06": 0.01, "DD-r²SCAN": 0.03, "HISS": 0.03, "r²SCAN": 0.0}, "Marcus's_barrier_eV": {"HSE06": 0.0, "DD-r²SCAN": 0.01, "HISS": 0.01, "r²SCAN": 0.0}, "emitted_light_eV": {"HSE06": 0.08, "DD-r²SCAN": 0.11, "HISS": 0.13}, "absorbed_light_that_frees_the_carrier_eV": {"HSE06": 0.49, "DD-r²SCAN": 0.47, "HISS": 0.64, "r²SCAN": 0.27}, "direct_multiphonon_cross_section_at_300_K_cm²": {"HSE06": 6.1e-14, "DD-r²SCAN": 4e-14, "HISS": 3.6e-14, "r²SCAN": 6.4e-14}, "its_range_among_the_hybrids_in_decades": 0.2, "in_HSE06": {"coupling_eV_per_u½Å": 0.028, "coupling_taken_at": "Ga_As–Se_As(+1)", "Sommerfeld_factor_at_300_K": 1.0, "coefficient_at_300_K_cm³_per_s": 9.3e-07, "cross_section_cm²": {"150 K": 7.4e-14, "450 K": 4.9e-14}, "its_activation_energy_near_300_K_eV": -0.01}}, "agreement_between_methods": {"the_level_lies": {"in the gap's lower half": "HSE06, DD-r²SCAN, HISS and r²SCAN"}, "the_lower_barrier_on_the_curves_is": {"the hole's": "HSE06, DD-r²SCAN, HISS and r²SCAN"}, "the_electron's_capture_is": {"inverted": "HSE06, DD-r²SCAN, HISS and r²SCAN"}, "the_hole's_capture_is": {"inverted": "HSE06, DD-r²SCAN, HISS and r²SCAN"}, "range_of_λ_among_the_hybrids_as_percent_of_its_mean": 35}, "atoms_in_HSE06": {"orbital_that_takes_the_carrier": "By Löwdin's projections at x = 0.5 and one k-point, which can make like atoms differ, it has 21% on Ga1 (mostly p), 12% on Ga3 (mostly p), 11% on Ga4 (mostly p), 6% on As3 (mostly p) and 6% on As4 (mostly p), and 16% on the half of the atoms that is furthest from the defect.", "bonds_and_near_distances_that_change_most_Å_from_+1_to_0": ["Ga3–Ga1 2.512 → 2.388", "Ga4–Ga1 2.513 → 2.396", "Ga4–As2 2.466 → 2.509", "Ga3–As1 2.466 → 2.503", "As3–Ga9 2.466 → 2.430", "As4–Ga10 2.467 → 2.431"], "columns": "atom | place at x = 0, in Å from the defect's middle | move to x = 1, in Å | moments at x = 0 and 1, in μB | Bader charges likewise", "nearest_atoms": ["Ga1 | -1.42 1.42 -0.01 | 0.01 0.00 -0.07 | 0.44 0.22 | -0.02 -0.02", "Se1 | 1.42 -1.42 0.01 | -0.01 0.01 -0.01 | 0.01 0.01 | -0.84 -0.85", "Ga2 | -0.09 0.09 1.46 | -0.04 0.04 -0.01 | 0.02 0.02 | 0.57 0.56", "Ga3 | -0.06 2.95 -1.47 | -0.01 -0.01 0.12 | 0.17 0.03 | 0.60 0.55", "Ga4 | -2.95 0.06 -1.47 | 0.00 0.02 0.13 | 0.17 0.04 | 0.60 0.55", "Ga5 | 2.88 -2.88 1.48 | -0.01 0.01 -0.01 | 0.00 0.00 | 0.87 0.87", "Ga6 | -2.92 2.92 1.39 | 0.01 -0.03 0.00 | 0.17 0.20 | 0.59 0.61", "Ga7 | -0.09 -2.85 -1.47 | -0.01 0.02 -0.01 | 0.00 0.00 | 0.86 0.86", "Ga8 | 2.85 0.09 -1.47 | -0.01 0.02 -0.01 | 0.00 0.00 | 0.86 0.86", "As1 | 1.35 1.46 -2.83 | -0.01 0.04 0.01 | 0.07 0.04 | -0.79 -0.79", "As2 | -1.46 -1.35 -2.83 | -0.04 0.02 0.02 | 0.07 0.05 | -0.79 -0.79", "As3 | 1.38 4.29 0.00 | 0.05 0.05 -0.02 | 0.06 0.00 | -0.79 -0.81", "As4 | -4.29 -1.38 0.00 | -0.05 -0.05 -0.01 | 0.06 0.00 | -0.79 -0.81", "Ga9 | 2.80 5.71 -1.43 | 0.03 0.03 0.00 | 0.02 0.00 | 0.81 0.81", "Ga10 | -5.71 -2.80 -1.43 | -0.03 -0.03 0.00 | 0.02 0.00 | 0.81 0.81"]}, "curves_in_HSE06": {"columns": "x | Q in u½Å | the cell's energy in eV above its own minimum, of Ga_As–Se_As(+1) | of Ga_As–Se_As(0). Brackets mark a point that the curve leaves out, as one charge's electrons are changing their state there or before it, and a dash one that wasn't obtained.", "points": ["-4.28 | -10.34 | 2.572 | –", "-3.06 | -7.38 | 1.380 | –", "-1.94 | -4.69 | 0.584 | –", "-0.92 | -2.23 | 0.137 | (0.459)", "0.00 | 0.00 | 0.000 | 0.213", "0.25 | 0.60 | 0.010 | 0.122", "0.50 | 1.21 | 0.041 | 0.055", "0.75 | 1.81 | 0.092 | 0.014", "1.00 | 2.41 | 0.161 | 0.000", "1.80 | 4.34 | (0.488) | 0.147", "2.60 | 6.27 | (1.006) | 0.607", "3.41 | 8.24 | – | 1.398", "4.29 | 10.35 | – | 2.584"]}, "host_crystal": {"primitive_cell_Å": ["2.8340 -2.8341 0.0000", "-2.8340 0.0000 -2.8340", "2.8340 2.8341 0.0000"], "supercell_matrix": [[3, 6, 3], [3, 0, 3], [3, 0, -3]], "nearest_image_Å": 17, "means_over_directions_in_r²SCAN": {"optical_permittivity": 11.67, "static_permittivity": 13.6, "mean_longitudinal_optical_phonon_meV": 36}, "masses_of_one_band_and_valley_in_HSE06": {"electron": {"density_of_states": 0.061, "harmonic_mean": 0.061}, "hole": {"density_of_states": 0.58, "harmonic_mean": 0.13}}}, "notes_on_the_results": {"notes_with_values_in_HSE06_unless_they_name_another_method": ["In the search for starts Ga_As–Se_As(+1) had another spin within 0.1 eV, so its spin is undecided.", "In this host bonds that should be equal can come out slightly unequal. "]}, "run_times": ["HSE06 relaxation and search for lower electronic states in our DFT code, 3 runs (216 atoms): 34 to 44 s each on one H100.", "HSE06 in our DFT code: both charges' relaxations, the points of both curves, and the searches for lower electronic states (216 atoms): 365 s on one H100.", "HSE06 relaxation of the perfect supercell, and band edges in the primitive cell, in our DFT code (216 atoms): 13 s on one H200.", "HSE06 electron–phonon couplings with the band edges in our DFT code (216 atoms): 262 s on one H100.", "DD-r²SCAN in our DFT code: both charges' relaxations, the points of both curves, and the searches for lower electronic states (216 atoms): 735 s on one H100.", "DD-r²SCAN relaxation of the perfect supercell, and band edges in the primitive cell, in our DFT code (216 atoms): 23 s on one H100.", "HISS in our DFT code: both charges' relaxations, the points of both curves, and the searches for lower electronic states (216 atoms): 592 s on one H100.", "HISS relaxation of the perfect supercell, and band edges in the primitive cell, in our DFT code (216 atoms): 24 s on one H100.", "r²SCAN in our DFT code: both charges' relaxations, the points of both curves, and the searches for lower electronic states (216 atoms): 3,836 s on 32 vCPUs (Intel Xeon 6975P-C).", "r²SCAN relaxation of the perfect supercell, and band edges in the primitive cell, in our DFT code (216 atoms): 41 s on 32 vCPUs (AMD EPYC)."]}